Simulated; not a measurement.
{"formula": "YAlO3", "space_group": "P6_3/mmc", "property": "relaxed structure and ground state", "method": {"name": "rev-vdW-DF2", "program": "VASP 6.6.1", "in_general": "The crystal is relaxed with density functional theory in VASP, a plane-wave PAW code, using rev-vdW-DF2, a nonlocal van der Waals functional, with spin. DFT starts from a learned potential's guess (PET-MAD or PET-OMat) where that lies near the starting structure, and from the starting structure too where the guess goes far. A few collinear magnetic orders are tried wherever a moment survives, and the relaxation keeps the starting symmetry unless such an order lowers it. All this is at 0 K, for perfectly ordered crystals, without zero-point energy, spin–orbit coupling or a Hubbard U. VASP gives the energies, forces and stresses, and our own optimiser moves the atoms and the cell, with the stress corrected for the finite cutoff.", "caveats": ["This hexagonal YAlO₃ follows an early report. A later study finds that compound to hold carbonate."]}, "structure": {"cell": {"a": 3.46, "c": 11.438}, "sites": [["Y", "2a", 0, 0, 0], ["Al", "2c", "1/3", "2/3", 0.25], ["O", "2b", 0, 0, 0.25], ["O", "4f", "1/3", "2/3", 0.0912]], "relaxed_in": "rev-vdW-DF2", "starting_structure": "a calculated one from the Materials Project", "before_relaxation": {"space_group": "P6_3/mmc", "cell": {"a": 3.489, "c": 11.484}, "sites": [["Y", "2a", 0, 0, 0], ["Al", "2c", "1/3", "2/3", 0.25], ["O", "2b", 0, 0, 0.25], ["O", "4f", "1/3", "2/3", 0.0917]]}}, "values": {"volume_Å3_per_atom": 11.86, "density_g_per_cm3": 4.59, "formation_energy_eV_per_atom": -3.443, "band_gap_eV": 3.65, "least_direct_gap_eV": 3.97, "magnetic_order": "none"}, "notes_on_the_results": {"notes": ["Relaxed YAlO₃: space group P6_3/mmc, 10 atoms in the primitive cell, 11.86 Å³ per atom, 4.59 g/cm³", "Neighbours: Y has 8 O (6 at 2.25 and 2 at 2.86 Å). Al has 5 O (2 at 1.82 and 3 at 2.00 Å) [AlO₅ trigonal bipyramid]. O1 has 3 Al at 2.00 Å and 2 Y at 2.86 Å. O2 has 1 Al at 1.82 Å and 3 Y at 2.25 Å. The shortest Y–Y distance is 3.46 Å, Al–Al 3.46 Å and Y–Al 3.49 Å.", "Formation energy: −3.443 eV per atom, from hcp Y (space group P6_3/mmc), fcc Al (space group Fm-3m) and O₂ molecules.", "Magnetism: no moments survive from a start with parallel spins.", "Band gap (rev-vdW-DF2): 3.65 eV, indirect, from K to Γ. The least direct gap is 3.97 eV, at Γ."]}, "run_times": {"this_calculation": ["The learned potential PET-MAD, first guess at the structure, which DFT may not use (10 atoms): 9 s on 4 vCPUs (Intel Xeon).", "VASP, rev-vdW-DF2 single point, 2 runs (10 atoms): 38 s (243 k-points) and 68 s (54 k-points, spin-polarised, light settings) on 16 vCPUs.", "The learned potential PET-OMat, finite-difference Hessian to precondition DFT's relaxation (10 atoms): 8 s on 4 vCPUs (Intel Xeon).", "VASP, rev-vdW-DF2 relaxation (10 atoms, 54 k-points, 3 steps): 69 s on 16 vCPUs (AMD EPYC).", "VASP, rev-vdW-DF2 single point with band energies (10 atoms, 98 k-points, bands at 64 k-points): 59 s on 16 vCPUs (Intel Xeon).", "Together these used 64 vCPU-minutes."]}}